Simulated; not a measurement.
{"formula": "Rb3Nd2TbTe6", "space_group": "C2/m", "property": "band gap", "method": {"name": "HSE06, without phonons or spin–orbit coupling", "program": "our DFT code", "known_error": "In our tests on six semiconductors with 4f electrons in the core, HSE06's gap was narrower than the measured one, mostly an edge of absorption, by 0.35 eV on average and by up to 0.6."}, "notes": ["Spin–orbit coupling, which is left out, may narrow this gap.", "In our tests on 257 tellurides, it took 0.2 eV off the gap in the median, and up to 0.6.", "HSE06's band edges were sought on its k-mesh, at points where the ground state's bands lie at or near their edges, and where its own levels pointed to a narrower gap. So a place that symmetry doesn't fix is usually taken from those bands, and is only rough.", "Real 4f levels can lie within the gap, and absorb light below it.", "The gap with spin–orbit coupling isn't calculated, since our PAW files with 4f electrons in the core are only scalar-relativistic.", "Coordinates of k are in the reciprocal axes of the conventional cell.", "The remaining notes are on the crystal's structure and ground state.", "Nd and Tb are calculated as trivalent, with their 4f electrons held in the core, so those moments and levels are left out. Their PAW files are pslibrary's, regenerated with an added f projector that was set by agreement with VASP."], "values": {"band_gap_eV": 1.91, "gap_type": "indirect", "valence_top_at": "Γ", "conduction_bottom_at": "zone-boundary point k = (0, 1, 0)", "least_direct_gap_eV": 2.5, "least_direct_gap_at": "near k = (0, 0.83, 0)", "band_gap_with_spin_orbit_eV": null}, "structure": {"cell": {"a": 7.916, "b": 13.712, "c": 8.849, "beta": 107.36}, "sites": [["Rb", "2a", 0, 0, 0], ["Rb", "4g", 0, 0.3311, 0], ["Nd", "4h", 0, 0.1664, 0.5], ["Tb", "2d", 0, 0.5, 0.5], ["Te", "4i", 0.2424, 0, 0.7069], ["Te", "8j", 0.2319, 0.3366, 0.7059]], "relaxed_in": "r²SCAN+rVV10", "starting_structure": "a calculated one from the Alexandria database"}, "ground_state": {"method": "r²SCAN+rVV10", "program": "our DFT code", "energy_above_hull_meV_per_atom": 0, "band_gap_eV": 1.54, "magnetic_order_without_4f_moments": "none"}, "run_times": {"this_property": ["Our DFT code, HSE06 single point with band energies (12 atoms, 3×3×3 k-mesh, bands at 7 k-points): 4.8 min on 16 vCPUs (Intel Xeon)."]}}